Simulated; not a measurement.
{"material": "amorphous B₀.₈Hf₀.₂O₁.₆ on monolayer MoTe₂", "family": "amorphous insulators on monolayer channels", "design": {"channel": "MoTe2", "host": "B", "guest": "Hf", "share": 0.2, "nitrogen": 0}, "what": "one periodic stack of amorphous B₀.₈Hf₀.₂O₁.₆ and monolayer MoTe₂, with two interfaces", "formula": "Hf13Mo12B52H8O108Te24", "method": "A stack is periodic, with one perfect trigonal prismatic sheet of 12 formula units between the two faces of a film of the insulator. The film was melted and quenched alone by the learned potential PET-MAD, with every mass set to 25 u, and four hydrogens on each face, which extra anions balance (two H₂O in an oxide). Restraints kept it within 21 Å, the anions apart, and each hydrogen on an anion near its face. That potential, with D3's dispersion, laid the sheet on the film and set the stack's height. Then r²SCAN+rVV10 relaxed its atoms for up to about eight steps at Γ, and r²SCAN at one other k-point lined up the sheet and the film's middle by the potentials at their atoms. The insulator's edges are medians over 6 cells of the glass alone, which PET-MAD quenched and r²SCAN relaxed. They are from PBE0 with 1/ε∞ of exact exchange, in one snapshot of PET-MAD's zero-point and 300 K vibrations. The sheet is cut from the 2H crystal, as r²SCAN+rVV10 relaxes that. Its edges are the free sheet's in HSE06, each moved as spin–orbit coupling moves r²SCAN's. The code is our DFT code, but for the crystal, the spin–orbit shifts and the glass's ε∞, which are VASP's.", "check_against_measurements": {"summary": "This method failed its check, against 20 barriers for holes by photoemission on MoS₂ and WS₂ of one or more layers. A change of insulator was 1.31 eV off (root mean square), where 0.5 was allowed and predicting no change gives 1.28. The values were 1.0 eV off, and the worst, one each of TiO₂ and ZnO, 2.5 eV. Three changes of channel on silica were 0.95 eV off, against 0.57. Six conduction edges by internal photoemission were from 0.4 eV too low to 1.4 eV too high. These figures are from before hydrogen was tethered to the anions in the melt. The channel's gap, which the barrier for electrons subtracts, is unchecked, as are the density, the permittivity and the bonds.", "properties": {}}, "caveats": ["The barriers rest on the dipoles of the film's faces, which the potential and the assumed amount of hydrogen set, and the standard errors leave that out. The potential feels no long-range field, and nothing keeps a film unpolarised. So a stack's barriers are for the film's middle, between faces whose own can differ by 2 eV. An insulator that is grown on a sheet may meet it quite differently, and its screening of the sheet's gap isn't included.", "A stack has a gap if r²SCAN gives it over 0.3 eV at its one k-point. The others are averaged in, and the mean is unsound if they are the majority.", "By our own rule, a cell is partly crystallised if its cations' strongest Bragg peak is over half a perfect crystal's. Glassy ones have 0.15 to 0.4 of it, and some lie between.", "The hybrid's gaps of these glasses can miss those of real films by about 2 eV either way. Silica's is 9.9 eV against a measured 8.9 (Afanas'ev and Stesmans, 2000).", "The quick quench leaves defects in some films, such as molecules of water, or silicon with under four anions."], "this_stack": {"electron_barrier_ev": 2.895, "hole_barrier_ev": 4.768, "r2scan_gap_at_one_k_point_ev": 1.531}, "mean_of_all_stacks": {"electron_barrier_ev": 2.678, "hole_barrier_ev": 4.985, "percent_with_a_gap": 100.0}, "partly_crystallised": false, "strongest_bragg_peak_of_the_cations": 0.199, "closest_pair_across_without_hydrogen": {"atoms": "Te–O", "angstrom": 3.39}, "hydrogens_on_no_anion": 0, "oxygens_with_two_or_more_hydrogens": 1, "quench_ps": 15.0, "structure_from_learned_potential": {"lattice_angstrom": [[12.271, 0.0, 0.0], [-6.135, 10.627, 0.0], [0.0, 0.0, 27.241]], "sites_fractional": [["Mo", 0.1686, 0.6687, 0.0704], ["Te", 0.8356, 0.3359, 0.0054], ["Te", 0.8344, 0.3336, 0.1361], ["Mo", 0.3345, 0.0024, 0.0703], ["Te", 0.0008, 0.6674, 0.0044], ["Te", 0.0022, 0.6688, 0.1364], ["Mo", 0.168, 0.1678, 0.0697], ["Te", 0.8356, 0.8351, 0.0043], ["Te", 0.8356, 0.8359, 0.1359], ["Mo", 0.3356, 0.5018, 0.0699], ["Te", 0.0015, 0.1684, 0.0036], ["Te", 0.0029, 0.1685, 0.1363], ["Mo", 0.5016, 0.8357, 0.0702], ["Te", 0.1683, 0.5002, 0.0048], ["Te", 0.1687, 0.502, 0.136], ["Mo", 0.503, 0.3359, 0.0699], ["Te", 0.1678, 0.0009, 0.0038], ["Te", 0.1687, 0.0027, 0.1368], ["Mo", 0.669, 0.6684, 0.0705], ["Te", 0.3355, 0.3349, 0.0036], ["Te", 0.3353, 0.3343, 0.1348], ["Mo", 0.8359, 0.0028, 0.0701], ["Te", 0.5026, 0.6691, 0.0043], ["Te", 0.5016, 0.6684, 0.136], ["Mo", 0.668, 0.1682, 0.0703], ["Te", 0.3348, 0.8353, 0.0041], ["Te", 0.3352, 0.836, 0.1362], ["Mo", 0.8346, 0.5017, 0.0711], ["Te", 0.5019, 0.1686, 0.0043], ["Te", 0.5017, 0.1691, 0.1362], ["Mo", 0.0027, 0.8359, 0.0705], ["Te", 0.67, 0.503, 0.0045], ["Te", 0.6677, 0.5013, 0.1368], ["Mo", 0.0018, 0.3342, 0.0705], ["Te", 0.6685, 0.0019, 0.0039], ["Te", 0.6686, 0.002, 0.1359], ["O", 0.7838, 0.2068, 0.621], ["B", 0.2597, 0.8319, 0.3089], ["O", 0.993, 0.7116, 0.4082], ["B", 0.5484, 0.7865, 0.4325], ["B", 0.354, 0.4146, 0.4878], ["Hf", 0.6549, 0.0421, 0.578], ["O", 0.3285, 0.9506, 0.2909], ["O", 0.7513, 0.7704, 0.8547], ["O", 0.4596, 0.8633, 0.6697], ["B", 0.3651, 0.0733, 0.3012], ["O", 0.7008, 0.6791, 0.6285], ["O", 0.5092, 0.7053, 0.3905], ["B", 0.5914, 0.3718, 0.5953], ["O", 0.3103, 0.5278, 0.7339], ["B", 0.2606, 0.2729, 0.6303], ["O", 0.2633, 0.8584, 0.6779], ["O", 0.2411, 0.0309, 0.8681], ["O", 0.6607, 0.9544, 0.6371], ["O", 0.093, 0.4719, 0.5565], ["B", 0.1238, 0.9263, 0.8609], ["O", 0.2429, 0.2271, 0.8585], ["O", 0.5794, 0.7534, 0.6714], ["B", 0.1366, 0.1137, 0.3133], ["O", 0.6343, 0.2761, 0.3885], ["O", 0.1964, 0.7917, 0.777], ["B", 0.8275, 0.1267, 0.8806], ["O", 0.9115, 0.0908, 0.869], ["O", 0.0673, 0.2341, 0.7655], ["B", 0.97, 0.3796, 0.6876], ["O", 0.905, 0.5512, 0.4869], ["B", 0.5837, 0.1642, 0.4122], ["O", 0.1167, 0.1702, 0.3546], ["O", 0.8413, 0.3679, 0.5435], ["B", 0.5821, 0.7852, 0.3495], ["O", 0.995, 0.4266, 0.4178], ["B", 0.3, 0.1578, 0.8656], ["O", 0.6679, 0.424, 0.6376], ["B", 0.5679, 0.857, 0.6609], ["O", 0.4412, 0.4182, 0.8646], ["B", 0.6703, 0.2761, 0.8003], ["B", 0.0322, 0.3426, 0.4209], ["B", 0.1823, 0.2954, 0.3634], ["O", 0.3383, 0.5735, 0.6498], ["O", 0.6659, 0.9496, 0.7851], ["O", 0.5531, 0.8981, 0.4229], ["O", 0.0164, 0.3566, 0.6473], ["B", 0.0286, 0.9651, 0.5382], ["Hf", 0.1698, 0.4201, 0.776], ["O", 0.7623, 0.0054, 0.4491], ["O", 0.5274, 0.0926, 0.576], ["O", 0.3747, 0.0578, 0.6368], ["O", 0.7081, 0.3919, 0.7848], ["O", 0.003, 0.6444, 0.673], ["O", 0.6232, 0.4013, 0.8838], ["O", 0.3654, 0.601, 0.3068], ["B", 0.75, 0.4811, 0.8785], ["Hf", 0.914, 0.0958, 0.4902], ["O", 0.5847, 0.8973, 0.5321], ["O", 0.7019, 0.2383, 0.8436], ["B", 0.1783, 0.6204, 0.8485], ["O", 0.379, 0.1214, 0.347], ["O", 0.2216, 0.6151, 0.3894], ["B", 0.8283, 0.8036, 0.5253], ["O", 0.6372, 0.4679, 0.4684], ["B", 0.1561, 0.042, 0.6142], ["O", 0.4824, 0.0334, 0.8856], ["B", 0.3843, 0.6192, 0.6038], ["O", 0.7064, 0.8334, 0.3482], ["B", 0.8751, 0.4628, 0.516], ["O", 0.8187, 0.481, 0.3896], ["O", 0.2586, 0.4215, 0.837], ["O", 0.2985, 0.7483, 0.2926], ["B", 0.3123, 0.5951, 0.6949], ["O", 0.8077, 0.7184, 0.492], ["O", 0.2982, 0.3796, 0.347], ["B", 0.7995, 0.3096, 0.8769], ["O", 0.2747, 0.6866, 0.7035], ["O", 0.4123, 0.9122, 0.7978], ["O", 0.5947, 0.1756, 0.7714], ["O", 0.9315, 0.6236, 0.7704], ["O", 0.629, 0.446, 0.5552], ["O", 0.4299, 0.2197, 0.873], ["O", 0.6298, 0.2055, 0.6739], ["O", 0.1902, 0.1469, 0.642], ["O", 0.3461, 0.3486, 0.6647], ["O", 0.7516, 0.6429, 0.7897], ["O", 0.0459, 0.4526, 0.726], ["B", 0.7453, 0.368, 0.3683], ["O", 0.1783, 0.1858, 0.271], ["B", 0.3917, 0.7268, 0.3045], ["O", 0.8196, 0.1329, 0.5416], ["B", 0.1774, 0.5789, 0.5779], ["O", 0.2719, 0.2885, 0.7466], ["O", 0.0118, 0.0072, 0.4942], ["O", 0.0501, 0.2231, 0.5509], ["O", 0.9114, 0.9589, 0.777], ["O", 0.8273, 0.4297, 0.8872], ["O", 0.127, 0.5607, 0.8913], ["O", 0.7595, 0.5486, 0.7147], ["O", 0.0961, 0.828, 0.8916], ["Hf", 0.6357, 0.3439, 0.7143], ["B", 0.4606, 0.2827, 0.2593], ["Hf", 0.0826, 0.6384, 0.7408], ["O", 0.9104, 0.88, 0.3775], ["O", 0.3928, 0.3429, 0.2525], ["B", 0.2671, 0.9537, 0.6501], ["O", 0.0383, 0.9145, 0.8269], ["O", 0.587, 0.3584, 0.257], ["O", 0.4718, 0.323, 0.7234], ["O", 0.8401, 0.3356, 0.6933], ["B", 0.4672, 0.1348, 0.6046], ["O", 0.1358, 0.36, 0.3915], ["O", 0.6637, 0.1233, 0.4286], ["O", 0.4569, 0.0942, 0.4222], ["O", 0.801, 0.6068, 0.8707], ["Hf", 0.0772, 0.8862, 0.3749], ["O", 0.984, 0.2436, 0.4509], ["O", 0.13, 0.5545, 0.8049], ["B", 0.7495, 0.243, 0.6618], ["Hf", 0.8051, 0.6044, 0.6425], ["B", 0.4999, 0.3509, 0.8736], ["O", 0.7035, 0.0335, 0.8729], ["O", 0.2308, 0.3341, 0.5021], ["Hf", 0.7975, 0.6024, 0.4384], ["O", 0.3702, 0.4915, 0.4496], ["O", 0.7527, 0.8581, 0.5324], ["O", 0.9299, 0.6104, 0.5941], ["O", 0.4035, 0.1538, 0.262], ["B", 0.1505, 0.1935, 0.758], ["B", 0.8791, 0.4322, 0.2955], ["B", 0.8144, 0.6015, 0.7608], ["B", 0.5706, 0.4418, 0.5095], ["B", 0.2677, 0.3039, 0.2586], ["B", 0.3379, 0.807, 0.6826], ["B", 0.3545, 0.0713, 0.3943], ["B", 0.2953, 0.8166, 0.8063], ["O", 0.4468, 0.4089, 0.513], ["O", 0.8649, 0.4257, 0.2452], ["O", 0.5139, 0.8112, 0.3162], ["O", 0.5082, 0.6538, 0.5943], ["O", 0.5834, 0.7522, 0.4735], ["B", 0.0276, 0.9844, 0.7893], ["O", 0.4882, 0.2561, 0.5999], ["O", 0.2544, 0.3267, 0.588], ["O", 0.9899, 0.5181, 0.3155], ["O", 0.1532, 0.9397, 0.637], ["B", 0.6383, 0.8346, 0.5128], ["O", 0.23, 0.3882, 0.2428], ["O", 0.2761, 0.7419, 0.8476], ["B", 0.0298, 0.6346, 0.6234], ["O", 0.934, 0.8543, 0.5568], ["B", 0.7862, 0.7956, 0.3726], ["B", 0.1797, 0.2916, 0.5468], ["B", 0.3129, 0.3578, 0.8534], ["O", 0.2344, 0.0018, 0.4105], ["Hf", 0.9505, 0.3042, 0.5779], ["O", 0.8601, 0.2505, 0.8944], ["O", 0.3064, 0.6258, 0.5703], ["Hf", 0.3222, 0.5327, 0.3873], ["Hf", 0.7891, 0.9369, 0.8276], ["Hf", 0.0448, 0.5875, 0.3817], ["B", 0.6603, 0.0115, 0.4344], ["B", 0.3623, 0.3173, 0.7109], ["O", 0.114, 0.9958, 0.3142], ["B", 0.767, 0.6752, 0.8387], ["O", 0.1337, 0.077, 0.7668], ["O", 0.134, 0.0417, 0.5655], ["O", 0.7336, 0.6759, 0.3885], ["O", 0.1422, 0.646, 0.6093], ["O", 0.1573, 0.7884, 0.3385], ["Hf", 0.5841, 0.0319, 0.816], ["O", 0.774, 0.3463, 0.3212], ["B", 0.5984, 0.6946, 0.6314], ["H", 0.9414, 0.4901, 0.2305], ["H", 0.2893, 0.5384, 0.2903], ["H", 0.3008, 0.457, 0.2267], ["H", 0.6364, 0.3205, 0.2665], ["H", 0.1673, 0.6161, 0.9187], ["H", 0.4707, 0.1073, 0.8859], ["H", 0.0148, 0.7559, 0.8844], ["H", 0.3975, 0.9625, 0.8867]]}, "structure_after_r2scan": {"lattice_angstrom": [[12.271, 0.0, 0.0], [-6.135, 10.627, 0.0], [0.0, 0.0, 27.241]], "sites_fractional": [["Mo", 0.1044, 0.6146, 0.0709], ["Te", 0.7718, 0.2834, 0.0068], ["Te", 0.7708, 0.2818, 0.1367], ["Mo", 0.2727, 0.9528, 0.0709], ["Te", 0.9395, 0.6168, 0.0047], ["Te", 0.9406, 0.6172, 0.1378], ["Mo", 0.1038, 0.1146, 0.0711], ["Te", 0.7739, 0.7841, 0.0058], ["Te", 0.7741, 0.784, 0.1368], ["Mo", 0.2731, 0.4515, 0.0713], ["Te", 0.9389, 0.117, 0.0048], ["Te", 0.9397, 0.1169, 0.138], ["Mo", 0.4416, 0.7831, 0.0713], ["Te", 0.1058, 0.4481, 0.005], ["Te", 0.1057, 0.4502, 0.1375], ["Mo", 0.4426, 0.2838, 0.0709], ["Te", 0.1059, 0.9508, 0.0047], ["Te", 0.1069, 0.9508, 0.1378], ["Mo", 0.6052, 0.6158, 0.0714], ["Te", 0.2732, 0.2833, 0.0057], ["Te", 0.2731, 0.2817, 0.1358], ["Mo", 0.7731, 0.9519, 0.0714], ["Te", 0.4398, 0.6164, 0.0049], ["Te", 0.4399, 0.6166, 0.1377], ["Mo", 0.6033, 0.1134, 0.0711], ["Te", 0.2733, 0.7838, 0.0061], ["Te", 0.2728, 0.7839, 0.1363], ["Mo", 0.7733, 0.4525, 0.0716], ["Te", 0.44, 0.1173, 0.0046], ["Te", 0.4397, 0.1165, 0.1375], ["Mo", 0.9424, 0.7839, 0.0713], ["Te", 0.6077, 0.4517, 0.0052], ["Te", 0.6067, 0.4506, 0.1379], ["Mo", 0.9406, 0.2829, 0.0715], ["Te", 0.6065, 0.9492, 0.0047], ["Te", 0.6062, 0.9497, 0.1378], ["O", 0.8044, 0.2072, 0.6228], ["B", 0.2736, 0.8364, 0.305], ["O", 0.0144, 0.7258, 0.4088], ["B", 0.5759, 0.8034, 0.4291], ["B", 0.371, 0.4322, 0.4893], ["Hf", 0.6718, 0.0621, 0.5725], ["O", 0.3381, 0.9533, 0.2853], ["O", 0.7345, 0.7669, 0.8504], ["O", 0.4812, 0.863, 0.6917], ["B", 0.3798, 0.0754, 0.2989], ["O", 0.7282, 0.699, 0.6284], ["O", 0.5314, 0.719, 0.3885], ["B", 0.6059, 0.3816, 0.5934], ["O", 0.3037, 0.5304, 0.7411], ["B", 0.2782, 0.2837, 0.6327], ["O", 0.2934, 0.8772, 0.677], ["O", 0.2167, 0.0214, 0.8657], ["O", 0.6355, 0.9601, 0.6312], ["O", 0.1161, 0.4835, 0.5604], ["B", 0.0955, 0.9225, 0.8591], ["O", 0.2241, 0.2214, 0.8594], ["O", 0.626, 0.7895, 0.6734], ["B", 0.1639, 0.1347, 0.3146], ["O", 0.6542, 0.2937, 0.3911], ["O", 0.1901, 0.8145, 0.7745], ["B", 0.8249, 0.1326, 0.878], ["O", 0.9074, 0.0951, 0.8659], ["O", 0.0953, 0.2592, 0.7606], ["B", 0.975, 0.3944, 0.6899], ["O", 0.9172, 0.5609, 0.4888], ["B", 0.6045, 0.1798, 0.4132], ["O", 0.1387, 0.1847, 0.3567], ["O", 0.8637, 0.3867, 0.5494], ["B", 0.601, 0.7959, 0.3464], ["O", 0.0191, 0.4466, 0.4215], ["B", 0.2787, 0.1487, 0.8642], ["O", 0.6856, 0.4329, 0.6347], ["B", 0.5823, 0.8725, 0.6659], ["O", 0.4252, 0.409, 0.8655], ["B", 0.6776, 0.2843, 0.7971], ["B", 0.0556, 0.3616, 0.4219], ["B", 0.2041, 0.31, 0.3655], ["O", 0.3725, 0.6006, 0.661], ["O", 0.6538, 0.9489, 0.7844], ["O", 0.5824, 0.9154, 0.4186], ["O", 0.0302, 0.3795, 0.6505], ["B", 0.0596, 0.9879, 0.5342], ["Hf", 0.1616, 0.4342, 0.7831], ["O", 0.7911, 0.0262, 0.4451], ["O", 0.5655, 0.1366, 0.5635], ["O", 0.4051, 0.0509, 0.6228], ["O", 0.7262, 0.4016, 0.7815], ["O", 0.0139, 0.6557, 0.6731], ["O", 0.6066, 0.3858, 0.8762], ["O", 0.3846, 0.6089, 0.3084], ["B", 0.7318, 0.4744, 0.8761], ["Hf", 0.9362, 0.1122, 0.4896], ["O", 0.6125, 0.9184, 0.5269], ["O", 0.6983, 0.2409, 0.8412], ["B", 0.1804, 0.6554, 0.8512], ["O", 0.4074, 0.1163, 0.3461], ["O", 0.2441, 0.6324, 0.3895], ["B", 0.8589, 0.8275, 0.5215], ["O", 0.6554, 0.4867, 0.4666], ["B", 0.1887, 0.0554, 0.6098], ["O", 0.4693, 0.021, 0.8826], ["B", 0.4084, 0.636, 0.6132], ["O", 0.7253, 0.8426, 0.3442], ["B", 0.8921, 0.4777, 0.5199], ["O", 0.8414, 0.4952, 0.3893], ["O", 0.244, 0.4202, 0.8425], ["O", 0.3132, 0.7524, 0.2913], ["B", 0.3197, 0.6067, 0.7029], ["O", 0.8334, 0.7381, 0.4897], ["O", 0.3231, 0.3916, 0.352], ["B", 0.7931, 0.3125, 0.8759], ["O", 0.2773, 0.6951, 0.709], ["O", 0.4087, 0.9317, 0.7905], ["O", 0.6032, 0.1863, 0.7665], ["O", 0.9317, 0.6405, 0.7713], ["O", 0.646, 0.4536, 0.5528], ["O", 0.409, 0.2074, 0.8695], ["O", 0.6386, 0.2082, 0.6682], ["O", 0.2249, 0.1559, 0.6403], ["O", 0.3435, 0.3581, 0.6711], ["O", 0.7385, 0.6375, 0.7869], ["O", 0.0393, 0.4617, 0.7314], ["B", 0.7678, 0.3789, 0.3701], ["O", 0.2033, 0.211, 0.2737], ["B", 0.4077, 0.7327, 0.3032], ["O", 0.8412, 0.1535, 0.5396], ["B", 0.1976, 0.5899, 0.5834], ["O", 0.2962, 0.2742, 0.7528], ["O", 0.0423, 0.0312, 0.4907], ["O", 0.069, 0.234, 0.5535], ["O", 0.8989, 0.9767, 0.7726], ["O", 0.8142, 0.4298, 0.8868], ["O", 0.1331, 0.5979, 0.8943], ["O", 0.7682, 0.5559, 0.7122], ["O", 0.0641, 0.818, 0.8862], ["Hf", 0.6518, 0.35, 0.7106], ["B", 0.479, 0.2916, 0.2632], ["Hf", 0.0826, 0.6526, 0.7434], ["O", 0.932, 0.8917, 0.3717], ["O", 0.4195, 0.3591, 0.2533], ["B", 0.2971, 0.9623, 0.6436], ["O", 0.0091, 0.9239, 0.8279], ["O", 0.6053, 0.3605, 0.269], ["O", 0.4933, 0.3396, 0.7185], ["O", 0.8432, 0.3457, 0.6915], ["B", 0.4904, 0.1517, 0.5959], ["O", 0.1533, 0.3774, 0.3895], ["O", 0.687, 0.1398, 0.4274], ["O", 0.4786, 0.1091, 0.4246], ["O", 0.7761, 0.5994, 0.8692], ["Hf", 0.0996, 0.8978, 0.3723], ["O", 0.0114, 0.2624, 0.4521], ["O", 0.1346, 0.5832, 0.8084], ["B", 0.7597, 0.2466, 0.6596], ["Hf", 0.8214, 0.6136, 0.6412], ["B", 0.4818, 0.3384, 0.8707], ["O", 0.6998, 0.0396, 0.8707], ["O", 0.249, 0.3487, 0.5045], ["Hf", 0.8194, 0.6174, 0.4371], ["O", 0.3848, 0.5124, 0.4528], ["O", 0.7869, 0.8878, 0.527], ["O", 0.9515, 0.629, 0.5929], ["O", 0.4123, 0.1623, 0.2626], ["B", 0.1667, 0.203, 0.7585], ["B", 0.9057, 0.4226, 0.2986], ["B", 0.8121, 0.6071, 0.7595], ["B", 0.5883, 0.4562, 0.5077], ["B", 0.2964, 0.3259, 0.2598], ["B", 0.357, 0.8193, 0.6912], ["B", 0.3774, 0.0764, 0.3941], ["B", 0.2915, 0.8445, 0.8032], ["O", 0.4654, 0.425, 0.5128], ["O", 0.8957, 0.3931, 0.2496], ["O", 0.5305, 0.8202, 0.3137], ["O", 0.5309, 0.6718, 0.601], ["O", 0.6139, 0.7722, 0.4702], ["B", 0.0113, 0.9954, 0.7878], ["O", 0.4987, 0.268, 0.6004], ["O", 0.2719, 0.3399, 0.5909], ["O", 0.0124, 0.52, 0.3171], ["O", 0.1841, 0.9502, 0.6304], ["B", 0.6691, 0.8584, 0.508], ["O", 0.2645, 0.4168, 0.2464], ["O", 0.2743, 0.7791, 0.8474], ["B", 0.0471, 0.6491, 0.6238], ["O", 0.9641, 0.8774, 0.5528], ["B", 0.8072, 0.8074, 0.3685], ["B", 0.1989, 0.3046, 0.5492], ["B", 0.2967, 0.3519, 0.8563], ["O", 0.2558, 0.0081, 0.4094], ["Hf", 0.9707, 0.3172, 0.5802], ["O", 0.8589, 0.257, 0.8912], ["O", 0.3264, 0.6348, 0.5797], ["Hf", 0.3429, 0.5486, 0.3878], ["Hf", 0.7789, 0.9381, 0.8267], ["Hf", 0.0667, 0.6017, 0.3813], ["B", 0.6873, 0.0297, 0.4309], ["B", 0.3755, 0.3226, 0.714], ["O", 0.1474, 0.0184, 0.3147], ["B", 0.7481, 0.6695, 0.8361], ["O", 0.1237, 0.0783, 0.7668], ["O", 0.1652, 0.0623, 0.5617], ["O", 0.7563, 0.6894, 0.3864], ["O", 0.1595, 0.6583, 0.6123], ["O", 0.1711, 0.7956, 0.3352], ["Hf", 0.5802, 0.0398, 0.8138], ["O", 0.7996, 0.3454, 0.3262], ["B", 0.6294, 0.7202, 0.6345], ["H", 0.972, 0.451, 0.2328], ["H", 0.325, 0.5392, 0.2867], ["H", 0.3253, 0.4729, 0.2227], ["H", 0.6475, 0.3142, 0.277], ["H", 0.1662, 0.6558, 0.9217], ["H", 0.4465, 0.0873, 0.8839], ["H", 0.9788, 0.7503, 0.881], ["H", 0.3897, 0.9417, 0.8841]]}, "definitions": "The barrier for holes is the channel's valence edge less the insulator's, and that for electrons is the insulator's conduction edge less the channel's. By our own rule, the glass's valence edge passes over one filled level for every 20 anions, which in oxides usually puts it 0.2 to 0.7 eV under the highest, and with nitrogen can put it further. Its conduction edge passes over up to as many empty levels that are spread over fewer than ten atoms.", "run_times": ["r²SCAN and HSE06 on the channel in our DFT code, 2 runs (3 to 12 atoms): 17 to 235 s each on 16 vCPUs (AMD EPYC, Intel Xeon).", "melt, quench and vibrations of the glass with PET-MAD, 6 runs (117 atoms): 2,475 to 3,810 s each on 4 vCPUs (AMD EPYC).", "r²SCAN relaxation of the glass in our DFT code, 6 runs (117 atoms): 193 to 796 s each on 16 vCPUs (AMD EPYC).", "levels of the glass in our DFT code, once with HSE06 and twice with dielectric-dependent PBE0, 6 runs (117 atoms): 282 to 565 s each on 16 vCPUs (AMD EPYC, Intel Xeon).", "melt and quench of the film with PET-MAD, 16 runs (181 atoms): 1,785 to 5,230 s each on 4 vCPUs (AMD EPYC, Intel Xeon).", "relaxation of the sheet on the film with PET-MAD and D3, 16 runs (217 atoms): 656 to 1,534 s each on 4 vCPUs (AMD EPYC).", "r²SCAN+rVV10 relaxation of the stack in our DFT code, 16 runs (217 atoms): 129 to 228 s each on 16 vCPUs (AMD EPYC, Intel Xeon)."]}